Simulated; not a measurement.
{"formula": "MgZrNi2Bi2", "space_group": "I-42d", "property": "surface energy and band edges", "of": {"face": "(1 0 1)", "terminations": ["Ni, with MgBi at 0.68 Å beneath it as cut", "MgBi, with Ni at 0.79 Å beneath it as cut"]}, "method": {"name": "r²SCAN on a slab, with HSE06 for the band edges that are marked so", "program": "dft", "known_error": "In our tests on ten faces, ionisation energies were on average 0.4 eV off in HSE06 and 0.8 in r²SCAN, and up to 1.1 and 1.7 too low (MgO), and seven faces' affinities 0.3 and 0.4 eV off on average, and up to 0.9 and 1.2; the surface energy is untested."}, "notes": ["The slab has no spin, so any moment that Ni would take up at the face is left out.", "The band edges given are the crystal's own.", "The surface stress is rough: in our test on one face of a metal, it went from 0.8 to 1.9 N/m with the mesh and the thickness.", "The cut breaks 9.3 Mg–Bi (3.04 to 3.11 Å), 9.3 Ni–Bi (2.68 to 2.71 Å), 4.6 Zr–Bi (3.11 Å) and 2.3 Zr–Ni (2.64 Å) bonds per nm², besides 6.9 Mg–Ni (2.75 Å) contacts, for the two new faces together.", "The slab's two sides differ, so its energy and stress are their means, and any pair of numbers is in the order of the terminations.", "The slab is bare and stoichiometric. A learned potential (PET-OMat) chose its cut and starting positions, from which r²SCAN relaxed it, with its middle held. A reconstruction may have been missed.", "The remaining notes are on the crystal's structure and ground state.", "Without spin–orbit coupling, the gap in r²SCAN of a compound of Pb, Bi or Po can be far wider than the real one, as it is in PbTe and Bi₂Te₃."], "caution": "Some of these results are doubtful; see the notes after them.", "values": {"mean_surface_energy_J_per_m2": 1.26, "ionisation_energy_eV": [3.9, 3.97], "electron_affinity_eV": [3.62, 3.69], "ionisation_energy_hse06_eV": [3.89, 3.94], "electron_affinity_hse06_eV": [3.57, 3.63], "work_function_eV": [4.03, 4.09], "mean_tensile_surface_stress_averaged_over_directions_N_per_m": 1.0, "outer_atoms_move_out_from_slab_middle_A": [{"Ni": -0.32}, {"Mg": -0.15, "Bi": 0.09}]}, "structure": {"cell": {"a": 6.218, "c": 12.434}, "sites": [["Mg", "4a", 0, 0, 0], ["Zr", "4b", 0, 0, 0.5], ["Ni", "8d", 0.2651, 0.25, 0.125], ["Bi", "8c", 0, 0, 0.2447]], "relaxed_in": "r²SCAN", "starting_structure": "a calculated one from the Open Quantum Materials Database", "slab": {"atoms": 36, "thickness_A": 16.7, "surface_cell": {"a": 6.22, "b": 7.61, "gamma": 114.1}}}, "ground_state": {"method": "r²SCAN", "program": "dft", "energy_above_hull_meV_per_atom": 0, "magnetic_order": "none"}, "notes_on_the_results": {"notes": ["The slab has next to no gap, because its faces have states of their own or charge passes between them. Moments or a larger reconstruction could open a gap and lower the energy.", "In the slab's middle the Fermi level lies 0.1 eV under the crystal's gap. In a thick crystal, charge would pass between the face and the inside and bend the bands, so the ionisation energy and the affinity may be too low by about as much.", "HSE06 was run on a mesh that is coarse for a slab with no gap, so its band edges are less sure.", "The values leave out spin–orbit coupling, which takes the crystal's gap from 0.28 to 0.28 eV, and can move both band edges.", "Another cut of this face gives 1.26 J/m²."]}, "run_times": {"this_property": ["The learned potential PET-OMat, first guess at the structure, which DFT may not use (12 atoms): 7 s on 4 vCPUs (Intel Xeon).", "The learned potential PET-OMat, screening and relaxations of candidate slabs, 4 runs (at most 128 atoms): from 26 s (1 face) to 4.7 min (12 faces) on 16 vCPUs, summing to 6.9 min.", "r²SCAN relaxation in a fixed cell, 13 runs (cell with vacuum): from 21 s (24 atoms, 16 k-points, 5 steps) to 3.6 min (72 atoms, 18 k-points, 5 steps) on 16 vCPUs (AMD EPYC), summing to 14 min.", "r²SCAN single point, 20 runs: from 16 s (36 atoms, 9 k-points, cell with vacuum) to 3.1 min (72 atoms, 36 k-points, cell with vacuum) on 16 vCPUs (AMD EPYC), summing to 22 min.", "r²SCAN single point, 5 runs: from 18 s (12 atoms, 128 k-points) to 47 s (12 atoms, 140 k-points) on 4 vCPUs (AMD EPYC), summing to 2.7 min.", "r²SCAN single point with band energies, 4 runs (cell with vacuum): from 40 s (36 atoms, 25 k-points, bands at 16 k-points) to 4.5 min (72 atoms, 36 k-points, bands at 14 k-points) on 16 vCPUs (AMD EPYC), summing to 9.8 min.", "r²SCAN single point with band energies (12 atoms, 75 k-points, bands at 1 k-point): 12 s on 4 vCPUs (AMD EPYC).", "HSE06 single point, 6 runs: from 29 s (12 atoms, 75 k-points) to 7.5 min (48 atoms, 8 k-points, cell with vacuum) on 16 vCPUs (AMD EPYC), summing to 15 min.", "HSE06 single point with band energies, 2 runs (12 atoms, 75 k-points, bands at 3 k-points): 71 to 90 s each on 16 vCPUs (AMD EPYC).", "Together these used 19 vCPU-hours.", "These runs were for 5 cuts of its faces together."]}}